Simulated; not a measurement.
{"formula": "VCr2Ga", "space_group": "Ama2", "property": "plasma frequency and Fermi velocity", "method": {"name": "r²SCAN", "program": "The DFT code and BoltzTraP2 26.3.1", "known_error": "In our tests on 28 metals, its plasma frequencies missed the measured ones by 13% in the median and were mostly too high, most of all in the magnets Fe and FeSn, at 1.7 and 2.6 times the measured."}, "notes": ["BoltzTraP2 interpolated the bands from 477 irreducible k-points. The sums over the Fermi surface are at 300 K, without spin–orbit coupling, averaged over magnetic domains. The plasma frequency is Drude's, unscreened. All electrons are taken to have one mean free path λ, which isn't calculated. Correlations that make electrons heavier are left out.", "These are the figures of the magnetic order that is given, and can change much with that order.", "The remaining notes are on the crystal's structure and ground state.", "r²SCAN puts the magnetic metals Cr, Fe and Co too low in energy beside many of their compounds, so one that has been made can seem unstable, most of all where that element is among its competing phases.", "r²SCAN can give a metal moments that are too large, or that the real one lacks, and can choose the wrong order.", "r²SCAN's large moments on Cr made several metals' volumes over 5% too large in our tests."], "caution": "The crystal's structure or ground state is in some doubt; see the notes after the results.", "values": {"plasma_frequency_eV": 2.36, "rms_fermi_velocity_1e5_m_per_s": 2.35, "resistivity_times_mean_free_path_1e-16_ohm_m2": 23.7, "lowest_plasma_frequency_eV": 2.22, "highest_plasma_frequency_eV": 2.6, "resistivity_times_mean_free_path_along_best_axis_1e-16_ohm_m2": 19.6, "resistivity_times_mean_free_path_along_worst_axis_1e-16_ohm_m2": 27.5, "spin_polarisation_of_current_percent": 26}, "structure": {"cell": {"a": 4.832, "b": 6.831, "c": 6.81}, "sites": [["V", "4b", 0.25, 0.1248, 0], ["Cr", "4a", 0, 0, 0.3772], ["Cr", "4b", 0.25, 0.3699, 0.2592], ["Ga", "4b", 0.25, 0.2459, 0.6293]], "relaxed_in": "r²SCAN", "starting_structure": "a calculated one from the Open Quantum Materials Database"}, "ground_state": {"method": "r²SCAN", "program": "dft", "energy_above_hull_meV_per_atom": 59, "magnetic_order": "ferrimagnetic", "kind_of_order_is_decided_in_this_method": false}, "notes_on_the_results": {"notes": ["The plasma frequency is 2.60 eV along c, 2.23 along b and 2.22 along a, with a root mean square of 2.36.", "The resistivity times λ is 19.6 × 10⁻¹⁶ Ω m² along c, 25.5 along b and 27.5 along a, with a harmonic mean of 23.7.", "The mean plasma frequency is 1.87 eV for the majority spin and 1.43 eV for the minority spin, which add in squares. In these sums the two spins have 0.18 and 0.36 states per eV and atom, with root-mean-square velocities of 3.25 and 1.75 × 10⁵ m/s. With one relaxation time, the current's spin polarisation is 26%, in favour of the majority spin.", "The remaining notes are on the crystal's structure and ground state.", "Another structure of this formula, one built by analogy with a form of Mn₂VGa, in space group Fm-3m, lies 43 meV per atom below the crystal.", "The magnetic order is undecided, since the lowest states are too close to rank with confidence.", "In its magnetic order, a distortion strains the crystal by up to 0.6% and shifts atoms by up to 0.06 Å, which is averaged out in the structure that is given."]}, "run_times": {"this_property": ["r²SCAN single point with band energies, 3 runs (8 atoms, 768 k-points, spin-polarised): from 39 s (bands at 185 k-points) to 52 s (bands at 477 k-points) on 16 vCPUs (AMD EPYC), summing to 2.3 min.", "BoltzTraP2, band interpolation and Boltzmann transport, 2 runs (8 atoms, 8 bands): 5 s (185 irreducible k-points) and 5 s (477 irreducible k-points) on 4 vCPUs (AMD EPYC).", "Together these used 38 vCPU-minutes."]}}